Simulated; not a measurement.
{"formula": "KBa2F6", "space_group": "Immm", "property": "band gap", "method": {"name": "HSE06, without phonons or spin–orbit coupling", "program": "dft", "known_error": "In our tests HSE06 and r²SCAN disagreed on which magnets are half-metals, as on Co₂MnSi and Co₂FeSi, and we have no test of one spin's gap against measurement."}, "notes": ["HSE06 exaggerates a metal's splitting of the spins, and can make a half-metal of one that really has no such gap, or no moments.", "The calculation keeps the crystal's symmetry, so it could miss a gap that needs orbitals or charges to order, or atoms to pair.", "The remaining notes are on the crystal's structure and ground state.", "r²SCAN can give a metal moments that are too large, or that the real one lacks, and can choose the wrong order."], "caution": "The crystal's structure or ground state is in some doubt; see the notes after the results.", "values": {"band_gap_eV": 0.0, "gap_of_one_spin_eV": 8.9, "sizes_of_the_largest_moments_within_atomic_spheres_μB": {"F": 0.31}}, "structure": {"cell": {"a": 4.516, "b": 5.733, "c": 13.753}, "sites": [["K", "2a", 0, 0, 0], ["Ba", "4i", 0, 0, 0.3343], ["F", "4h", 0, 0.2395, 0.5], ["F", "8l", 0, 0.2523, 0.1715]], "relaxed_in": "r²SCAN", "starting_structure": "a calculated one from the Alexandria database"}, "ground_state": {"method": "r²SCAN", "program": "dft", "energy_above_hull_meV_per_atom": 85, "band_gap_eV": 0.0, "magnetic_order": "ferromagnetic", "kind_of_order_is_decided_in_this_method": false}, "notes_on_the_results": {"notes": ["It is a half-metal in HSE06: the majority spin has a gap of 8.90 eV, with the Fermi level about 0.8 eV above the gap's lower edge.", "In r²SCAN it is a half-metal too.", "The remaining notes are on the crystal's structure and ground state.", "The magnetic order is undecided, since the lowest states are too close to rank with confidence.", "The crystal's carriers and moments are those of holes in its anions' p bands. A functional without exact exchange spreads such holes too far, and so can a hybrid on the same symmetric structure. A real crystal would probably trap them, on single anions or in bonds between two, and not be a magnetic metal."]}, "run_times": {"this_property": ["HSE06 single point with band energies (9 atoms, 100 k-points, bands at 8 k-points, spin-polarised): 34 s on 16 vCPUs (Intel Xeon)."]}}